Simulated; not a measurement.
{"formula": "K2Bi(CO3)(PO4)", "space_group": "P2_1/m", "property": "refractive index and optical absorption", "method": {"name": "r²SCAN with spin–orbit coupling, by independent particles, with the shift that would give HSE06's gap without the coupling, and without excitons, local fields or phonons", "program": "dft", "known_error": "In our tests it missed 15 measured gaps of compounds of Tl, Pb or Bi by 0.4 eV on average, mostly too low, and eight refractive indices were 4% too high."}, "notes": ["Each transition is smeared by 0.1 eV, which limits how well an onset is placed.", "The remaining notes are on the crystal's structure and ground state.", "With spin–orbit coupling a gap in r²SCAN is usually too narrow, so it needn't be nearer the real one than the gap without."], "structure": {"cell": {"a": 5.898, "b": 7.091, "c": 9.833, "beta": 91.49}, "sites": [["K", "4f", 0.2617, 0.0151, 0.2164], ["Bi", "2e", 0.1862, 0.25, 0.6062], ["C", "2e", 0.2527, 0.25, 0.8835], ["P", "2e", 0.7413, 0.25, 0.4161], ["O", "2e", 0.0546, 0.25, 0.8181], ["O", "2e", 0.2702, 0.25, 0.0094], ["O", "2e", 0.4849, 0.25, 0.3942], ["O", "2e", 0.4258, 0.25, 0.8033], ["O", "2e", 0.8007, 0.25, 0.5729], ["O", "4f", 0.144, 0.5745, 0.6467]], "relaxed_in": "r²SCAN", "starting_structure": "a calculated one from the Materials Project"}, "values": {"refractive_index_at_long_wavelengths": 1.68, "electronic_permittivity": 2.81, "refractive_index_at_589_nm": 1.71, "refractive_index_at_589_nm_by_polarisation": {"at 34° from a": 1.68, "along b": 1.7, "at 35° from c": 1.74}, "birefringence_at_long_wavelengths": 0.047, "birefringence_at_589_nm": 0.055, "abbe_number": 27, "onset_of_direct_absorption_at_1_per_μm_eV": 4.56, "onset_above_band_gap_eV": 0.06, "onset_of_direct_absorption_at_10_per_μm_eV": 4.56, "direct_absorption_at_589_nm_per_μm": 0, "efficiency_of_an_ideal_solar_cell_0.5_μm_thick_by_direct_absorption_percent": 0.0}, "ground_state": {"method": "r²SCAN", "program": "dft", "energy_above_hull_meV_per_atom": 10, "magnetic_order": "none"}, "notes_on_the_results": {"notes": ["Every transition is moved up by 0.86 eV, which without the coupling would make the least direct gap 5.36 eV, as in HSE06. The coupling narrows r²SCAN's least direct gap by 0.80 eV, to 3.71 eV, which the shift makes 4.56 eV. It narrows r²SCAN's band gap by 0.80 eV, and the same change turns the 5.31 eV in HSE06 into 4.50 eV.", "Up to 12 eV, the mean ε₂, smoothed by 0.1 eV, has 5 peaks, of which the lowest in energy and the most prominent are 1.7 at 4.7 eV, 1.5 at 5.2 eV, 2.2 at 6.9 eV and 2.7 at 9.1 eV.", "Without the coupling, by the same functional and shift, absorption would reach 1 per μm at 5.36 eV, which is 0.05 eV above its band gap of 5.31 eV; the index at 589 nm would be 1.68; the Abbe number would be 35.4; a film's efficiency would be 0.0%.", "The remaining notes are on the crystal's structure and ground state.", "Without spin–orbit coupling, a wide gap in r²SCAN of an oxide of Bi is typically within about 10% of the measured edge of absorption."]}, "run_times": {"this_property": ["r²SCAN single point (24 atoms, 24 k-points): 26 s on 4 vCPUs (Intel Xeon).", "HSE06 single point with band energies (24 atoms, 18 k-points, bands at 9 k-points): 59 s on 16 vCPUs (Intel Xeon).", "r²SCAN+SOC single point with band energies (24 atoms, 24 k-points, with a search for the band edges over many further k-points): 20 s on 16 vCPUs (Intel Xeon).", "r²SCAN+SOC single point with independent-particle optics (24 atoms, 72 k-points, 576-point k-mesh for the optics, 334 bands): 22 min on 16 vCPUs (Intel Xeon).", "r²SCAN single point with independent-particle optics (24 atoms, 72 k-points, 576-point k-mesh for the optics, 167 bands): 81 s on 16 vCPUs (Intel Xeon).", "r²SCAN single point with independent-particle optics (24 atoms, 40 k-points, 167 bands, k·p interpolation between the k-points): 1.8 min on 4 vCPUs (Intel Xeon).", "Together these used 6.9 vCPU-hours."]}}